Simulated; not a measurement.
{"formula": "Cd2SnSiP4", "space_group": "I-4", "property": "point defect", "of": {"defect": "Al on Si's site"}, "method": {"name": "HSE06 supercell at one k-point, with the atoms held where r²SCAN left them after a search in PBEsol, and corrected for its size", "program": "VASP 6.6.1, with our DFT code for the band gap and the permittivities, and pydefect 0.10.1 for the correction", "known_error": "Only two deep acceptors' levels were checked, which were 0.06 and 0.13 eV deeper than measured."}, "notes": ["Charges from +1 to −1 were calculated, in a supercell of 48 atoms whose images lie 10.7 Å apart. There, at one mean-value k-point, away from Γ, VASP relaxed nine defect structures with PBEsol, and then, with r²SCAN, the best at each charge that the defect held. A relaxation stops, often at its first step in the second functional, once it is predicted to gain under 4 meV more in the first or 8 meV in the second, and that gain is counted. One that runs out of steps may have up to 50 meV left. The size correction (after Kumagai and Oba) uses a static permittivity of 12.7 to 13.0 by axis.", "VASP then ran HSE06 on three of the defect's structures and on the perfect cell, with the atoms held. Those are the states that were stable in r²SCAN or might become so, and the hybrid hasn't tested any other charge. The valence-band top is the perfect cell's highest level, moved by r²SCAN's step from its k-point to the true top, and the gap of 2.0 eV is HSE06's by our DFT code. These values leave out spin–orbit coupling, which hardly changes the ground state's gap.", "This Al has no valence electron left to give once the defect's charge is −1, so at +1 the further holes are on the host's atoms. Only the nearest neighbours are listed, so longer bonds may be left out.", "The remaining notes are on the crystal's structure and ground state.", "The gap in r²SCAN is typically 20 to 30% too narrow, by our tests."], "values": {"host_band_gap_eV": 1.95, "stable_charges": [1, -1], "transition_levels": [{"charges": "+1/-1", "above_valence_band_eV": 0.31, "below_conduction_band_eV": 1.65}]}, "structure": {"cell": {"a": 5.81, "c": 11.054}, "sites": [["Cd", "2a", 0, 0, 0], ["Cd", "2c", 0, 0.5, 0.25], ["Sn", "2b", 0, 0, 0.5], ["Si", "2d", 0, 0.5, 0.75], ["P", "8g", 0.2231, 0.2709, 0.6338]], "relaxed_in": "r²SCAN", "starting_structure": "a calculated one, made by putting other elements into a structure from the Materials Project or the Crystallography Open Database and relaxing it with the learned potential PET-OMat"}, "ground_state": {"method": "r²SCAN", "program": "our DFT code", "energy_above_hull_meV_per_atom": 4, "magnetic_order": "none"}, "notes_on_the_results": {"notes": ["As the Fermi level rises through the gap, the defect's charge goes from +1 to −1. (+1/−1) lies 0.31 eV above the valence-band top and 1.65 eV below the conduction-band bottom. It takes more than one electron at once (negative U), and there the charge 0 lies 0.13 eV higher.", "Counting from the valence-band top, the study from r²SCAN's energies, in the same gap, has (+1/−1) at 0.21 eV.", "At a charge of −1, it has 4 P at 2.34 Å, where Si had 4 P at 2.26 Å. At a charge of +1, it has 4 P at 2.28 to 2.37 Å, where Si had 4 P at 2.26 Å, and lies 0.4 Å off the site, and 2 P atoms have moved 0.8 Å off their sites, and two P have formed a bond of 2.24 Å."]}, "run_times": {"this_property": ["Our DFT code, r²SCAN single point (8 atoms, 4×4×4 k-mesh): 9 s on 4 vCPUs (AMD EPYC).", "Our DFT code, HSE06 single point with band energies (8 atoms, 4×4×4 k-mesh, bands at 2 k-points): 47 s on 16 vCPUs (AMD EPYC).", "Our DFT code, r²SCAN single point with band energies (8 atoms, 5×5×5 k-mesh, bands at 4 k-points): 9 s on 4 vCPUs (AMD EPYC).", "Our DFT code, r²SCAN DFPT Γ-point phonons, permittivity and Born charges with their ground state (8 atoms, 75 k-points, 7×7×7 k-mesh for the density and further k-points of its own for the field's response): 45 s on 16 vCPUs (AMD EPYC).", "pydefect, finite-size charge corrections, 10 runs: 2 to 3 s each on 4 vCPUs, summing to 24 s.", "Its runs, timed or not, include those on the perfect crystal, and the semilocal search for the defect's structures."]}}